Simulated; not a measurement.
{"formula": "Nd3UO6Cl3", "space_group": "P6_3/m", "property": "electronic permittivity and Born charges", "method": {"name": "HSE06 perturbation theory, with the ions held, on the structure from r²SCAN", "program": "our DFT code", "known_error": "In our tests of HSE06 on 19 crystals without moments, the electronic permittivity was typically 2% from the measured one, and at worst 35% too low, but no tested crystal had 4f in the core or had Pa or a heavier actinide."}, "notes": ["The indices and the reflectance, at normal incidence, hold well below the gap and above the vibrations, and the polarisability is by Clausius and Mossotti's relation. A single permittivity is a mean over directions, and the single index and the reflectance follow from the mean electronic permittivity. The principal indices are listed lowest first, and the birefringence is their spread.", "Tensors have x along a and y in the plane of a and b, and a Born tensor is that of the atom at its site's listed position, with a row for each direction of the field.", "The structure's stability wasn't tested in HSE06.", "The values leave out spin–orbit coupling.", "The remaining notes are on the crystal's structure and ground state.", "Nd is calculated as trivalent, with its 4f electrons held in the core, so their moment and levels are left out. Its PAW file is pslibrary's, regenerated with an added f projector that was set by agreement with VASP.", "Where empty 5f levels set the gap, that in r²SCAN can be far narrower than a hybrid functional's, and we haven't tested it against measurement.", "With spin–orbit coupling a gap in r²SCAN is usually too narrow, so it needn't be nearer the real one than the gap without.", "The ground state's values with spin–orbit coupling are our DFT code's without it, plus the changes that VASP finds in r²SCAN, since our DFT code can't add it with our PAW files that hold 4f electrons in the core."], "caution": "The crystal's structure or ground state is in some doubt; see the notes after the results.", "structure": {"cell": {"a": 9.412, "c": 5.552}, "sites": [["Nd", "6h", 0.4047, 0.0905, 0.25], ["U", "2c", "1/3", "2/3", 0.25], ["O", "12i", 0.151, 0.5164, 0.006], ["Cl", "6h", 0.0587, 0.8104, 0.25]], "relaxed_in": "r²SCAN", "starting_structure": "a calculated one from the Materials Project"}, "values": {"electronic_permittivity": 4.4, "refractive_index": 2.1, "principal_refractive_indices": [2.082, 2.082, 2.126], "birefringence": 0.044, "reflectance_below_the_gap": 0.125, "electronic_polarisability_Å3_per_formula_unit": 27.0, "electronic_permittivity_tensor": [[4.34, 0, 0], [0, 4.34, 0], [0, 0, 4.52]], "born_charges_e": [{"site": "Nd", "mean": 4.24, "tensor": [[3.55, 0.06, 0], [0.28, 4.76, 0], [0, 0, 4.42]]}, {"site": "U", "mean": 6.62, "tensor": [[6.37, 0.25, 0], [-0.25, 6.37, 0], [0, 0, 7.12]]}, {"site": "O", "mean": -2.51, "tensor": [[-2.5, -0.45, -0.72], [-0.49, -2.35, -0.54], [-0.84, -0.47, -2.68]]}, {"site": "Cl", "mean": -1.43, "tensor": [[-1.59, -0.44, 0], [-0.4, -1.27, 0], [0, 0, -1.43]]}]}, "ground_state": {"method": "r²SCAN", "program": "our DFT code", "energy_above_hull_meV_per_atom": 0, "magnetic_order_without_4f_moments": "none"}, "notes_on_the_results": {"notes": ["The remaining notes are on the crystal's structure and ground state.", "The ground state's band edges weren't searched for again with spin–orbit coupling, so its gap with that may be too wide."]}, "run_times": {"this_property": ["Our DFT code, HSE06 single point (26 atoms, 16 k-points): 2.4 min on 16 vCPUs (Intel Xeon).", "Our DFT code, HSE06 DFPT permittivity and Born charges with their ground state (26 atoms, 16 k-points): 13 min on 32 vCPUs (Intel Xeon).", "Together these used 7.6 vCPU-hours."]}}